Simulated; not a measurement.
{"material": "Ag(001) on B-ended ScB₂(11−21) (aluminium diboride structure)", "family": "metal films on borides", "design": {"metal": "Ag(001)", "substrate": "ScB2(11-21):B"}, "interface": "Ag(001) on B-ended ScB₂(11−21) (aluminium diboride structure)", "metal_structure": "fcc", "model": "A clean film on a clean face, at 0 K. It is strained to a common cell with at least six of its atoms to a layer, and never to a smaller one or a multiple of that, even where the two lattices match, so it usually meets the face at many different sites. The work of adhesion is the work to part them, or twice the metal's surface energy if that is less. The contact angle follows from it by the Young–Dupré equation.", "method": "r²SCAN+rVV10 with PAW at 450 eV, in the DFT code. The learned potential PET-MAD searched for the face's reconstruction and the film's placing, and DFT relaxed the lowest that it found, with the ceramic's lower half held and the film's outer layers rigid. There is no dipole correction. Each material's crystal and surface energy, and an insulator's band edges, were calculated once beforehand, and aren't among this design's timed runs.", "check_against_measurements": {"summary": "The work of adhesion was compared with published wetting, mostly read at second hand (Samsonov 1973, Passerone 2006 and 2007, and others). Nearly all is of liquid drops, whose works were divided by 0.78, the median ratio of the liquids' measured tensions to the calculated surface energies. On 18 pairs, changes were 1.21 J/m² off, against 1.36 for predicting none. All 18 were calculated to wet fully, though 13 were measured at over 90°, perhaps on oxidised faces. Each value is then twice the metal's surface energy, whatever the substrate. With one disputed pair, Cu on TiB₂, the method is no better than predicting no change. The height is unchecked. Those pairs are all on TiB₂, ZrB₂ and HfB₂, so the other borides are unchecked, as are films of Sb, Bi and compounds.", "properties": {"work of adhesion": {"bar": "missed, with an error in a change of 1.21 J/m² where at most 0.45 was allowed, and 55% of signs right where 80% were needed", "least_change_taken_as_resolved": "1.3 J/m²"}}}, "known_limit": "The work to part is the strained film's, while the metal's surface energy is the unstrained one. The contact angle, the cap on the work of adhesion and any interface energy therefore mix the two, and may be biased where the strain changes the film's area by over 5%, as it does in this cell. The size of that bias wasn't calculated.", "warnings": ["This face's ending names its highest atoms, or an ionic crystal's highest cation, which needn't make up its whole outer plane."], "work_of_adhesion_J_per_m2": 2.29, "work_to_part_J_per_m2": 2.29, "work_to_part_before_sides_relax_J_per_m2": 2.53, "work_to_part_by_PET_MAD_J_per_m2": 1.94, "given_back_as_sides_relax_J_per_m2": {"film": 0.07, "ceramic": 0.17}, "contact_angle_degrees": 40, "metal_surface_energy_J_per_m2": 1.29, "ceramic_surface_energy_mean_of_both_faces_J_per_m2": 3.21, "first_layer_above_highest_ceramic_atom_angstrom": 1.94, "first_layer_to_nearest_ceramic_atom": {"Ag–B": {"least_angstrom": 2.27, "mean_angstrom": 2.38, "film_atoms": 8, "film_atoms_near_the_least": 7, "near_means_within_angstrom": 0.35}, "Ag–Sc": {"least_angstrom": 2.74, "mean_angstrom": 3.07, "film_atoms": 8, "film_atoms_near_the_least": 5, "near_means_within_angstrom": 0.35}}, "in_the_top_angstrom_of_a_cell_of_the_bare_face": "2 B and 1 Sc", "area_angstrom2": 62.8, "film_principal_strains": [0.0007, -0.0548], "angle_as_laid_between_film_shortest_in_plane_bond_and_face_shortest_repeat_degrees": 11.4, "k_mesh": [4, 3, 1], "crystals": ["ScB₂ is indexed in P6/mmm, with a = 3.139 Å, c = 3.518 Å, as DFT relaxed it. It started from the Crystallography Open Database's entry 1510831, which PET-MAD relaxed first."], "structure_relaxed_by_PET_MAD": {"cell_angstrom": [[-6.294, 4.443, 0.0], [-1.556, -8.885, 0.0], [0.0, 0.0, 27.046]], "elements": ["B", "B", "B", "B", "B", "B", "Sc", "Sc", "Sc", "B", "B", "B", "B", "B", "B", "Sc", "Sc", "Sc", "B", "B", "B", "B", "B", "B", "Sc", "Sc", "Sc", "B", "B", "B", "B", "B", "B", "Sc", "Sc", "Sc", "B", "B", "B", "B", "B", "B", "Sc", "Sc", "Sc", "B", "B", "B", "B", "B", "B", "Sc", "Sc", "Sc", "Ag", "Ag", "Ag", "Ag", "Ag", "Ag", "Ag", "Ag", "Ag", "Ag", "Ag", "Ag", "Ag", "Ag", "Ag", "Ag", "Ag", "Ag", "Ag", "Ag", "Ag", "Ag", "Ag", "Ag", "Ag", "Ag", "Ag", "Ag", "Ag", "Ag", "Ag", "Ag"], "positions_angstrom": [[-5.891, -0.158, 13.223], [-1.142, -0.182, 13.188], [-4.332, -4.645, 13.215], [-1.756, -7.735, 13.179], [-3.392, -3.283, 13.254], [-4.93, 1.177, 13.193], [-2.018, -5.237, 12.713], [-3.586, -0.781, 12.715], [-5.191, 3.662, 12.634], [-7.047, -2.754, 11.916], [-2.352, -2.792, 11.946], [-3.917, 1.68, 11.91], [-6.006, -1.295, 11.933], [-1.321, -1.322, 11.932], [-4.448, -5.758, 11.917], [-4.723, -3.32, 11.214], [-6.307, 1.124, 11.205], [-1.59, 1.126, 11.199], [-4.966, -0.923, 10.507], [-0.256, -0.927, 10.497], [-3.387, -5.366, 10.506], [-7.062, -3.892, 10.495], [-2.352, -3.896, 10.513], [-3.929, 0.544, 10.505], [-1.034, -5.916, 9.779], [-2.621, -1.485, 9.783], [-4.193, 2.963, 9.767], [-6.027, -3.511, 9.064], [-1.312, -3.511, 9.064], [-2.892, 0.932, 9.064], [-4.982, -2.03, 9.064], [-6.562, 2.413, 9.064], [-3.403, -6.473, 9.064], [-3.652, -4.078, 8.363], [-5.231, 0.364, 8.363], [-2.072, -8.521, 8.363], [-2.351, -6.103, 7.606], [-3.93, -1.66, 7.606], [-5.509, 2.782, 7.606], [-1.309, -4.625, 7.607], [-2.888, -0.183, 7.607], [-6.024, -4.625, 7.607], [-6.288, -2.218, 6.86], [-1.573, -2.218, 6.86], [-3.152, 2.225, 6.86], [-4.904, -4.232, 6.289], [-6.483, 0.211, 6.289], [-1.768, 0.211, 6.289], [-3.926, -2.847, 6.289], [-5.505, 1.596, 6.289], [-2.346, -7.289, 6.289], [-2.565, -4.845, 5.5], [-4.145, -0.402, 5.5], [-5.724, 4.04, 5.5], [-8.81, -6.144, 14.932], [-12.048, -3.885, 15.28], [-11.568, -6.64, 15.258], [-11.188, -9.378, 15.293], [-9.347, -3.268, 15.055], [-8.456, -8.927, 15.247], [-14.3, -7.235, 14.805], [-12.288, -1.146, 15.238], [-7.672, -4.423, 17.256], [-10.775, -2.232, 17.379], [-10.377, -4.998, 17.31], [-9.999, -7.778, 17.379], [-9.589, -10.581, 17.303], [-13.586, -2.725, 17.354], [-13.151, -5.546, 17.379], [-12.81, -8.3, 17.36], [-8.835, -6.098, 19.508], [-11.982, -3.876, 19.508], [-11.584, -6.653, 19.508], [-11.186, -9.429, 19.508], [-9.233, -3.321, 19.508], [-8.437, -8.874, 19.508], [-14.334, -7.208, 19.508], [-12.38, -1.1, 19.508], [-7.659, -4.432, 21.546], [-10.806, -2.21, 21.546], [-10.408, -4.987, 21.546], [-10.011, -7.763, 21.546], [-9.613, -10.54, 21.546], [-13.556, -2.766, 21.546], [-13.158, -5.542, 21.546], [-12.76, -8.319, 21.546]]}, "structure_relaxed_by_DFT": {"cell_angstrom": [[-6.294, 4.443, 0.0], [-1.556, -8.885, 0.0], [0.0, 0.0, 27.046]], "elements": ["B", "B", "B", "B", "B", "B", "Sc", "Sc", "Sc", "B", "B", "B", "B", "B", "B", "Sc", "Sc", "Sc", "B", "B", "B", "B", "B", "B", "Sc", "Sc", "Sc", "B", "B", "B", "B", "B", "B", "Sc", "Sc", "Sc", "B", "B", "B", "B", "B", "B", "Sc", "Sc", "Sc", "B", "B", "B", "B", "B", "B", "Sc", "Sc", "Sc", "Ag", "Ag", "Ag", "Ag", "Ag", "Ag", "Ag", "Ag", "Ag", "Ag", "Ag", "Ag", "Ag", "Ag", "Ag", "Ag", "Ag", "Ag", "Ag", "Ag", "Ag", "Ag", "Ag", "Ag", "Ag", "Ag", "Ag", "Ag", "Ag", "Ag", "Ag", "Ag"], "positions_angstrom": [[-5.888, -0.169, 13.178], [-1.13, -0.19, 13.179], [-4.316, -4.624, 13.193], [-1.745, -7.748, 13.166], [-3.387, -3.284, 13.205], [-4.941, 1.148, 13.173], [-2.012, -5.251, 12.719], [-3.576, -0.788, 12.715], [-5.184, 3.652, 12.655], [-7.079, -2.751, 11.885], [-2.379, -2.774, 11.9], [-3.945, 1.691, 11.889], [-6.036, -1.279, 11.885], [-1.339, -1.294, 11.897], [-4.472, -5.736, 11.89], [-4.738, -3.312, 11.201], [-6.321, 1.131, 11.196], [-1.597, 1.128, 11.199], [-4.968, -0.918, 10.49], [-0.258, -0.923, 10.49], [-3.393, -5.359, 10.498], [-7.067, -3.893, 10.487], [-2.36, -3.896, 10.496], [-3.939, 0.548, 10.495], [-1.04, -5.919, 9.779], [-2.622, -1.482, 9.781], [-4.199, 2.963, 9.767], [-6.027, -3.511, 9.064], [-1.312, -3.511, 9.064], [-2.892, 0.932, 9.064], [-4.982, -2.03, 9.064], [-6.562, 2.413, 9.064], [-3.403, -6.473, 9.064], [-3.652, -4.078, 8.363], [-5.231, 0.364, 8.363], [-2.072, -8.521, 8.363], [-2.351, -6.103, 7.606], [-3.93, -1.66, 7.606], [-5.509, 2.782, 7.606], [-1.309, -4.625, 7.607], [-2.888, -0.183, 7.607], [-6.024, -4.625, 7.607], [-6.288, -2.218, 6.86], [-1.573, -2.218, 6.86], [-3.152, 2.225, 6.86], [-4.904, -4.232, 6.289], [-6.483, 0.211, 6.289], [-1.768, 0.211, 6.289], [-3.926, -2.847, 6.289], [-5.505, 1.596, 6.289], [-2.346, -7.289, 6.289], [-2.565, -4.845, 5.5], [-4.145, -0.402, 5.5], [-5.724, 4.04, 5.5], [-8.81, -6.125, 14.962], [-12.012, -3.876, 15.25], [-11.561, -6.663, 15.239], [-11.182, -9.399, 15.262], [-9.288, -3.289, 15.092], [-8.427, -8.91, 15.22], [-14.3, -7.228, 14.83], [-12.299, -1.133, 15.276], [-7.666, -4.429, 17.258], [-10.763, -2.241, 17.336], [-10.374, -5.012, 17.258], [-9.987, -7.782, 17.329], [-9.571, -10.58, 17.244], [-13.579, -2.739, 17.31], [-13.144, -5.555, 17.327], [-12.798, -8.299, 17.318], [-8.828, -6.105, 19.426], [-11.975, -3.883, 19.426], [-11.577, -6.66, 19.426], [-11.179, -9.436, 19.426], [-9.225, -3.328, 19.426], [-8.43, -8.881, 19.426], [-14.326, -7.215, 19.426], [-12.373, -1.107, 19.426], [-7.652, -4.439, 21.464], [-10.799, -2.217, 21.464], [-10.401, -4.994, 21.464], [-10.003, -7.77, 21.464], [-9.606, -10.547, 21.464], [-13.548, -2.773, 21.464], [-13.151, -5.549, 21.464], [-12.753, -8.326, 21.464]]}, "run_times": ["search of a film's placings with PET-MAD (86 atoms): 71 s on 16 vCPUs (AMD EPYC).", "r²SCAN+rVV10 relaxation of a slab, 5 runs (32 to 86 atoms): 54 to 158 s each on 16 vCPUs (AMD EPYC, Intel Xeon)."]}